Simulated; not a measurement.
{"material": "Au₅Sn", "family": "compounds of solder joints and wire bonds", "design": {"compound": "Au5Sn", "pad": "Au", "solder": "Sn"}, "formula": "Au5Sn", "started_from": "a measured structure of the plain compound (Osada et al., Transactions of the Japan Institute of Metals, 1974; Crystallography Open Database 1510571)", "space_group_of_that_start": "R32", "method": "r²SCAN, at 0 K, with the cell and atoms relaxed and without spin–orbit coupling", "check_against_measurements": {"summary": "For plain compounds the change of volume passed its check against diffraction, where differences between two missed by 1.6 percentage points (root mean square, 106 crystals), or 2.1 for those of Fe and Co (19). Differences in the heat missed calorimetry's by 11 kJ for each mole of atoms on 44 crystals, and by 9 on 8 of Fe and Co. Young's modulus was compared with measurements on 15, one of them calculated in another structure, while Fe₃Al, tried later, gave no value. The energy above rivals is unchecked.", "properties": {"change of volume": {"bar": "met", "least_change_taken_as_resolved": "2.2 percentage points"}, "heat of reaction": {"bar": "missed, with an error in a change of 11 kJ for each mole of atoms, against a bar of 8 and 27 for predicting no change", "least_change_taken_as_resolved": "11.1 kJ/mol of atoms"}, "Young's modulus": {"bar": "missed, with an error in a ratio of a factor of 1.33, against a bar of 1.22 and 1.58 for predicting no change", "least_change_taken_as_resolved": "34%"}}}, "warnings": "The compound is in the lowest of the ordered structures that were tried, which isn't always the one that is known, and it may form only when hot or under pressure. Most measured compounds of Cu, Ni, Fe and Co give out more heat than is calculated, so a positive heat needn't mean that one doesn't form. The rivals are the elements and a list of binary compounds, calculated in the same way, with no solid solutions or ternary compounds. Phonons aren't tested.", "volume_change_on_forming_from_the_solid_elements_percent": -4.27, "heat_of_formation_kJ_per_mole_of_atoms": -2.69, "energy_above_its_rivals_kJ_per_mole_of_atoms": 3.51, "rivals_lowest_mixture_by_shares_of_the_atoms": {"Au": 0.667, "AuSn": 0.333}, "largest_move_of_an_atom_on_relaxing_angstrom": 0.01, "largest_strain_of_the_cells_shape_percent": 0.1, "passes_the_test_of_stability": true, "test_of_stability": "On relaxing, no atom moves by over 0.6 Å and the cell's shape strains by at most 12%. The crystal also lies at most 5 kJ for each mole of atoms above its rivals, or, if the compound without additives already lies above its own rivals, at most 5 kJ more than that.", "volume_cubic_angstrom_per_atom": 18.389, "density_g_per_cm3": 16.609, "structure_before_relaxing": {"cell_angstrom": [[2.546, 1.4699, 4.7777], [-2.546, 1.4699, 4.7777], [0.0, -2.9399, 4.7777]], "symbols": ["Au", "Au", "Au", "Au", "Au", "Sn"], "fractional_positions": [[0.1693, 0.1693, 0.1693], [0.8307, 0.8307, 0.8307], [0.6737, 0.3263, -0.0], [-0.0, 0.6737, 0.3263], [0.3263, 0.0, 0.6737], [0.5, 0.5, 0.5]]}, "structure_after_relaxing": {"cell_angstrom": [[2.571, 1.4844, 4.8182], [-2.571, 1.4844, 4.8182], [-0.0, -2.9688, 4.8182]], "symbols": ["Au", "Au", "Au", "Au", "Au", "Sn"], "fractional_positions": [[0.16975, 0.16975, 0.16975], [0.83025, 0.83025, 0.83025], [0.67199, 0.32801, 0.0], [0.0, 0.67199, 0.32801], [0.32801, 0.0, 0.67199], [0.5, 0.5, 0.5]]}, "hill_moduli_GPa": {"young": 48.6, "bulk": 130.1, "shear": 16.9}, "elastic_constants_in_the_relaxed_structures_axes_GPa": [[145.2, 125.8, 115.8, -0.6, 0.0, 0.0], [125.8, 145.2, 115.8, 0.6, 0.0, 0.0], [115.8, 115.8, 166.2, 0.0, 0.0, 0.0], [-0.6, 0.6, 0.0, 25.2, -0.0, 0.0], [0.0, 0.0, 0.0, -0.0, 25.2, -0.6], [0.0, 0.0, 0.0, 0.0, -0.6, 9.7]], "elasticity": "Voigt order xx, yy, zz, yz, xz, xy, with engineering shears, from stresses under strains of about 1% with the atoms relaxed. The moduli are Hill's means for random grains.", "run_times": ["r²SCAN relaxation of the cell, 2 runs (6 atoms): 140 to 243 s each on 4 vCPUs (Intel Xeon).", "r²SCAN relaxation in a strained cell, 4 runs (6 atoms): 99 to 325 s each on 16 vCPUs (AMD EPYC, Intel Xeon).", "r²SCAN relaxation in a strained cell, 2 runs (6 atoms): 210 to 329 s each on 4 vCPUs (Intel Xeon).", "r²SCAN bands in the DFT code (6 atoms): 20 s on 16 vCPUs (AMD EPYC)."]}